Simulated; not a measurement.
{"material": "GaN with Sc on 25% of the cation sites, with the dopants in quasi-random arrangement 2, stress-free", "wanted": "its permittivity, stiffness and piezoelectric constants", "series": ["GaN with 12 Sc on cation sites, in a cell of 48 formula units, stress-free: the dopants' arrangement changes", "GaN with n Sc on cation sites, in a cell of 48 formula units, with the dopants in quasi-random arrangement 2, stress-free: the number n changes"], "method": "Plane-wave PAW DFT in our DFT code, at 0 K, in a neutral periodic cell of 48 formula units, Ga36Sc12N48, with a smooth cutoff centred at 570 eV (510 in HSE06). Structures were searched with the learned potential PET-MAD, and relaxed on the forces of r²SCAN+rVV10. The cations are in one fixed quasi-random arrangement. The cell's a and c are relaxed, and it keeps its hexagonal shape. Values in r²SCAN, PBEsol, LDA and HSE06 are each relaxed again in that functional, on its own lattice. Gaps are between the last filled and the first empty level on four k-points that include Γ, after a search for lower electronic states. Optical permittivities and Born charges are by perturbation theory, on k-points that our DFT code refines. The ions' harmonic response, the stiffness and the Berry phases are by finite differences on a shifted 2×2×2 k-mesh, and in HSE06 on those four points.", "definitions": "Permittivities are relative and at fixed strain, stiffnesses are at fixed field, and piezoelectric constants are the proper ones. All are those of one domain, with no part from moving walls, hopping defects or a change of phase. Axis 3 is c, from a cation to the anion that it bonds along c, and the tensors are averaged about it. d33f = e33/C33 and e31f = e31 − e33·C13/C33 are a clamped film's, kt² = e33²/(e33² + ε₀·ε33·C33), and the sound speed is the longitudinal one at open circuit. The effective polar frequency is that at which one vibration with all the Born charges' strength would give the ions' part of the permittivity. The shifts are means along axis 3, for a field or a strain along it, and linearity is tested only there. Coordinations are Hoppe's effective ones.", "known_errors": ["Mean errors of r²SCAN+rVV10 against measurements at room temperature, with marks that were set beforehand: undoped wurtzites' stiffness, 5% on 15 values (mark 10%); undoped wurtzites' piezoelectric constants, 17% on 6 values (mark 20%); undoped wurtzites' static permittivity, 8% on 5 values (mark 15%); d33 in wurtzite alloys other than AlScN, 57% on 4 values (mark 30%), which misses; their gain in d33, 37% on 6 changes with doping (mark 50%); wurtzites' optical permittivity, 12% on 11 values (mark 10%) and 37% on 5 changes with doping (mark 50%), which misses.", "For GaN alone, the sizes were off by these amounts: static permittivity +0 to +1% (2 values); stiffness −2 to +5% (5 values); optical permittivity +1% (1 value).", "Most alloys' measured values are films' or resonators', and laboratories differ by up to about half, so that error may not all be the method's. Strained films, GaN's piezoelectric constants and hosts other than AlN, GaN and ZnO weren't checked against measurements.", "Against denser k-meshes, in three alloys, the semilocal permittivities, stiffnesses and e33 moved by 0.2% at most, and the shears' e by under 2%.", "In 8 polar cells VASP, along our DFT code's patterns of shifts, differed on average by 12.6% in the ions' part of ε33, 1.2% in e33 and 0.3% in C33.", "In 12 nitride alloys, the standard deviation between two or three quasi-random arrangements was 0 to 8% in e33, 1 to 12% in d33f and 0 to 5% in ε33."], "phases": {"wurtzite": {"static_permittivity_33": {"r²SCAN+rVV10": 12.38, "r²SCAN": 12.45, "PBEsol": 13.08, "LDA": 12.68, "HSE06": 12.02}, "static_permittivity_11": {"r²SCAN+rVV10": 10.42, "r²SCAN": 10.49, "PBEsol": 11.01, "LDA": 10.69, "HSE06": 10.08}, "optical_permittivity_33": {"r²SCAN+rVV10": 5.83, "r²SCAN": 5.82, "PBEsol": 6.35, "LDA": 6.23, "HSE06": 5.45}, "optical_permittivity_11": {"r²SCAN+rVV10": 5.68, "r²SCAN": 5.66, "PBEsol": 6.15, "LDA": 6.05, "HSE06": 5.31}, "e33_C_per_m2": {"r²SCAN+rVV10": 1.48, "r²SCAN": 1.39, "PBEsol": 1.44, "LDA": 1.53, "HSE06": 1.42}, "e31_C_per_m2": {"r²SCAN+rVV10": -0.52, "r²SCAN": -0.48, "PBEsol": -0.5, "LDA": -0.54, "HSE06": -0.49}, "e15_C_per_m2": {"r²SCAN+rVV10": -0.27, "r²SCAN": -0.25, "PBEsol": -0.26, "LDA": -0.29, "HSE06": -0.25}, "d33_pm_per_V": {"r²SCAN+rVV10": 8.6, "r²SCAN": 7.9, "PBEsol": 8.8, "LDA": 9.1, "HSE06": 7.9}, "d31_pm_per_V": {"r²SCAN+rVV10": -3.5, "r²SCAN": -3.2, "PBEsol": -3.6, "LDA": -3.8, "HSE06": -3.2}, "d15_pm_per_V": {"r²SCAN+rVV10": -3.4, "r²SCAN": -3.0, "PBEsol": -3.5, "LDA": -3.6, "HSE06": -3.0}, "d33f_pm_per_V": {"r²SCAN+rVV10": 5.45, "r²SCAN": 5.13, "PBEsol": 5.58, "LDA": 5.65, "HSE06": 5.16}, "e31f_C_per_m2": {"r²SCAN+rVV10": -1.18, "r²SCAN": -1.08, "PBEsol": -1.15, "LDA": -1.25, "HSE06": -1.1}, "thickness_coupling_kt2_percent": {"r²SCAN+rVV10": 6.8, "r²SCAN": 6.1, "PBEsol": 6.5, "LDA": 7.2, "HSE06": 6.4}, "C33_GPa": {"r²SCAN+rVV10": 271, "r²SCAN": 271, "PBEsol": 258, "LDA": 271, "HSE06": 275}, "C11_GPa": {"r²SCAN+rVV10": 301, "r²SCAN": 299, "PBEsol": 286, "LDA": 303, "HSE06": 306}, "C12_GPa": {"r²SCAN+rVV10": 142, "r²SCAN": 137, "PBEsol": 135, "LDA": 146, "HSE06": 138}, "C13_GPa": {"r²SCAN+rVV10": 121, "r²SCAN": 117, "PBEsol": 116, "LDA": 126, "HSE06": 118}, "C44_GPa": {"r²SCAN+rVV10": 82, "r²SCAN": 82, "PBEsol": 76, "LDA": 80, "HSE06": 85}, "sound_speed_along_c_km_per_s": {"r²SCAN+rVV10": 7.37, "r²SCAN": 7.36, "PBEsol": 7.17, "LDA": 7.29, "HSE06": 7.42}, "gap_eV": {"r²SCAN+rVV10": 2.82, "r²SCAN": 2.82, "PBEsol": 2.38, "LDA": 2.59, "HSE06": 3.61}, "lattice_constants_A": {"r²SCAN+rVV10": [3.267, 5.192], "r²SCAN": [3.274, 5.206], "PBEsol": [3.269, 5.197], "LDA": [3.239, 5.149], "HSE06": [3.273, 5.2]}, "what_explains_them_in_r²SCAN+rVV10": {"c_over_a": 1.589, "mean_u": 0.3834, "least_and_most_buckling_of_a_column_A": [0.47, 0.65], "volume_per_cation_site_A3": 24.0, "density_g_per_cm3": 5.364, "by_element": {"Ga": {"coordination": 4.0, "bond_A": 1.955, "bader_charge_e": 1.65, "born_charge_11_33_e": [2.69, 2.79], "shift_against_N_pm_per_MV_per_cm": 0.26, "shift_against_N_pm_per_percent_of_strain": 0.82}, "Sc": {"coordination": 4.0, "bond_A": 2.075, "bader_charge_e": 1.9, "born_charge_11_33_e": [3.03, 3.28], "shift_against_N_pm_per_MV_per_cm": 0.39, "shift_against_N_pm_per_percent_of_strain": 2.26}, "N": {"coordination": 3.9, "bond_A": 1.978, "bader_charge_e": -1.71, "born_charge_11_33_e": [-2.77, -2.91]}}, "largest_shear_stress_that_the_held_shape_leaves_GPa": 0.5, "effective_polar_frequency_11_33_per_cm": [543, 485], "ions'_part_of_the_permittivity_33": {"linear": 6.55, "between fields of ±1 MV/cm": 6.55}, "with_the_ions_clamped": {"e33_C_per_m2": -0.88, "C33_GPa": 383}, "ions'_part_of_e33_C_per_m2": {"linear": 2.36, "between strains of ±0.5%": 2.36}}}}, "changes": {"from": "GaN with Sc on 25% of the cation sites, stress-free", "the wurtzite phase's static permittivity along c": {"r²SCAN+rVV10": -0.12, "r²SCAN": -0.12, "PBEsol": -0.13, "LDA": -0.14, "HSE06": -0.11, "methods_agree_on_the_sign": "yes"}, "the wurtzite phase's e33, in C/m²": {"r²SCAN+rVV10": -0.04, "r²SCAN": -0.04, "PBEsol": -0.04, "LDA": -0.05, "HSE06": -0.03, "methods_agree_on_the_sign": "yes"}, "the wurtzite phase's d33 with its plane clamped, in pm/V": {"r²SCAN+rVV10": -0.19, "r²SCAN": -0.17, "PBEsol": -0.2, "LDA": -0.22, "HSE06": -0.17, "methods_agree_on_the_sign": "yes"}, "the wurtzite phase's thickness coupling kt², in %": {"r²SCAN+rVV10": -0.4, "r²SCAN": -0.3, "PBEsol": -0.3, "LDA": -0.3, "HSE06": -0.3, "methods_agree_on_the_sign": "yes"}, "the wurtzite phase's C33, in GPa": {"r²SCAN+rVV10": 2, "r²SCAN": 1, "PBEsol": 2, "LDA": 2, "HSE06": 2, "methods_agree_on_the_sign": "too close to tell"}}, "r²SCAN+rVV10_structure_of_the_wurtzite_phase": {"cell_A": [[9.802, 0.0, 0.0], [0.0, 11.318, 0.0], [0.0, 0.0, 10.385]], "fractional_positions": {"Ga": "0.9992 0.0018 0.9986; 0.1606 0.2491 0.0013; 0.0037 0.1682 0.2505; 0.1646 0.4173 0.2552; 0.9975 0.9996 0.5032; 0.1633 0.2534 0.5011; 0.0043 0.1671 0.7511; 0.1621 0.4146 0.7477; 0.1604 0.7545 0.9996; 0.0015 0.6628 0.2530; 0.1624 0.9154 0.2531; 0.9980 0.5006 0.5018; 0.1600 0.7473 0.5012; 0.0044 0.6701 0.7499; 0.1622 0.9170 0.7495; 0.3318 0.1704 0.2528; 0.4975 0.2553 0.5043; 0.3242 0.1703 0.7501; 0.4983 0.4174 0.7491; 0.3237 0.6662 0.2533; 0.5013 0.9205 0.2572; 0.3277 0.4989 0.5056; 0.3279 0.6687 0.7484; 0.6697 0.0007 0.0019; 0.8348 0.2453 0.0025; 0.6662 0.1672 0.2551; 0.8373 0.4145 0.2527; 0.6746 0.0014 0.5014; 0.8406 0.2502 0.4986; 0.8370 0.4124 0.7499; 0.6726 0.4985 0.0003; 0.8373 0.7491 0.0002; 0.6770 0.6611 0.2549; 0.6724 0.4932 0.5023; 0.8406 0.7513 0.5016; 0.8404 0.9164 0.7533", "Sc": "0.9936 0.4994 0.9978; 0.3282 0.0004 0.0033; 0.5028 0.2488 0.9934; 0.4988 0.4189 0.2509; 0.3266 0.0057 0.4907; 0.3262 0.5030 0.9908; 0.5044 0.7492 0.0076; 0.5003 0.7443 0.4833; 0.4990 0.9156 0.7427; 0.6741 0.1684 0.7404; 0.8365 0.9169 0.2444; 0.6727 0.6613 0.7426", "N": "0.0106 0.0071 0.1859; 0.1669 0.2530 0.1909; 0.0028 0.1644 0.4390; 0.1629 0.4172 0.4445; 0.0007 0.0026 0.6919; 0.1635 0.2519 0.6882; 0.9989 0.1654 0.9402; 0.1588 0.4073 0.9336; 0.0012 0.4977 0.1982; 0.1631 0.7517 0.1895; 0.9990 0.6641 0.4409; 0.1528 0.9095 0.4396; 0.9988 0.5033 0.6926; 0.1662 0.7521 0.6885; 0.0006 0.6740 0.9368; 0.1553 0.9151 0.9370; 0.3310 0.9997 0.2091; 0.5003 0.2438 0.1939; 0.3316 0.1828 0.4396; 0.4990 0.4211 0.4508; 0.3220 0.0062 0.6926; 0.4888 0.2526 0.6943; 0.3217 0.1711 0.9376; 0.5072 0.4245 0.9390; 0.3226 0.5046 0.1912; 0.5015 0.7480 0.2147; 0.3171 0.6599 0.4399; 0.5092 0.9243 0.4463; 0.3288 0.5005 0.6963; 0.4936 0.7410 0.6855; 0.3244 0.6785 0.9365; 0.5071 0.9204 0.9437; 0.6595 0.0045 0.1916; 0.8344 0.2482 0.1930; 0.6683 0.1704 0.4477; 0.8366 0.4134 0.4404; 0.6795 0.9943 0.6875; 0.8505 0.2537 0.6847; 0.6783 0.1601 0.9395; 0.8251 0.4060 0.9373; 0.6776 0.5001 0.1892; 0.8375 0.7408 0.1889; 0.6835 0.6576 0.4446; 0.8354 0.9167 0.4434; 0.6696 0.4848 0.6884; 0.8465 0.7554 0.6886; 0.6780 0.6620 0.9429; 0.8340 0.9157 0.9459"}}, "run_times": ["one phase's search with PET-MAD, and its r²SCAN+rVV10 relaxations in our DFT code (96 atoms): 132 s on 4 vCPUs (AMD EPYC).", "one phase's search with PET-MAD, and its r²SCAN+rVV10 relaxations in our DFT code (96 atoms): 197 s on 8 vCPUs (AMD EPYC).", "r²SCAN+rVV10 relaxations and responses to fields and strains, for 1 phase, in our DFT code (96 atoms): 114 s on one H200.", "the phases relaxed again in r²SCAN, in our DFT code, with steps from PET-MAD (96 atoms): 65 s on 4 vCPUs (AMD EPYC).", "r²SCAN relaxations and responses to fields and strains, for 1 phase, in our DFT code (96 atoms): 76 s on one H100.", "the phases relaxed again in PBEsol, in our DFT code, with steps from PET-MAD (96 atoms): 34 s on 4 vCPUs (AMD EPYC).", "PBEsol relaxations and responses to fields and strains, for 1 phase, in our DFT code (96 atoms): 69 s on one H100.", "the phases relaxed again in LDA, in our DFT code, with steps from PET-MAD (96 atoms): 44 s on 4 vCPUs (AMD EPYC).", "LDA relaxations and responses to fields and strains, for 1 phase, in our DFT code (96 atoms): 59 s on one H200.", "HSE06 relaxations and responses to fields and strains, for 1 phase, in our DFT code (96 atoms): 223 s on one H200."]}